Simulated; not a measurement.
{"formula": "MgNb2Ir3", "space_group": "P4/mmm", "property": "Bader charges", "method": {"name": "r²SCAN, with Bader's analysis of the density", "program": "our DFT code", "known_error": "In our tests on over 100 crystals, our DFT code's and VASP's mean charges of an element differed by 0.01 e in the median, and by about 0.3 e at most, in perchlorates, where our DFT code's match a calculation with all the electrons."}, "notes": ["Sites are numbered by element in the order of the structure's list, and are given only where an element's atoms differ by 0.05 e or more.", "A Bader charge is not an oxidation state: in a salt it's usually smaller, and in an alloy it also counts how the atoms share the space.", "Our own script averages the atoms' charges, and gives any maximum of the density on a bond between two like atoms of a non-metal or metalloid to those atoms.", "Electrons between the atoms, as in an electride, count as an atom's unless the density has a maximum there.", "The values leave out spin–orbit coupling."], "structure": {"cell": {"a": 2.948, "c": 10.786}, "sites": [["Mg", "1a", 0, 0, 0], ["Nb", "2g", 0, 0, 0.324], ["Ir", "1d", 0.5, 0.5, 0.5], ["Ir", "2h", 0.5, 0.5, 0.1642]], "relaxed_in": "r²SCAN", "starting_structure": "a calculated one from the Alexandria database"}, "values": {"mean_charges_e": {"Mg": 1.61, "Nb": 1.36, "Ir": -1.45}, "charges_of_unlike_sites_e": {"Ir1": -1.26, "Ir2": -1.54}, "mean_basin_volumes_Å3": {"Mg": 5.0, "Nb": 12.3, "Ir": 21.4}}, "ground_state": {"method": "r²SCAN", "program": "our DFT code", "energy_above_hull_meV_per_atom": 36, "magnetic_order": "none"}, "run_times": {"this_property": ["Our DFT code, r²SCAN single point with Bader charges (6 atoms, 972 k-points): 17 s on 4 vCPUs (AMD EPYC)."]}}